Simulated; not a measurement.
{"formula": "Cs3MgH5", "space_group": "I4/mcm", "property": "surface energy and band edges", "of": {"face": "(1 0 0)", "termination": "Cs, with 2 H at 0.45 Å beneath it as cut"}, "method": {"name": "r²SCAN on a slab, with HSE06 for the band edges that are marked so", "program": "dft", "known_error": "In our tests on ten faces, ionisation energies were on average 0.4 eV off in HSE06 and 0.8 in r²SCAN, and up to 1.1 and 1.7 too low (MgO), and seven faces' affinities 0.3 and 0.4 eV off on average, and up to 0.9 and 1.2; the surface energy is untested."}, "notes": ["The cut breaks 18.8 Cs–H (3.06 to 3.47 Å) bonds per nm², for the two new faces together.", "The slab is bare and stoichiometric. A learned potential (PET-OMat) chose its cut and starting positions, from which r²SCAN relaxed it, with its middle held. A reconstruction may have been missed.", "The remaining notes are on the crystal's structure and ground state.", "The gap in r²SCAN is typically 20 to 30% too narrow, by our tests."], "structure": {"cell": {"a": 8.327, "c": 12.77}, "sites": [["Cs", "4a", 0, 0, 0.25], ["Cs", "8h", 0.1792, 0.6792, 0], ["Mg", "4b", 0, 0.5, 0.25], ["H", "4c", 0, 0, 0], ["H", "16l", 0.1256, 0.6256, 0.3373]], "relaxed_in": "r²SCAN", "starting_structure": "a measured one, of the deuterated compound, from the Crystallography Open Database", "slab": {"atoms": 90, "thickness_A": 20.8, "surface_cell": {"a": 8.33, "b": 12.77, "gamma": 90.0}}}, "values": {"surface_energy_J_per_m2": 0.19, "ionisation_energy_eV": 3.15, "electron_affinity_eV": 0.18, "ionisation_energy_hse06_eV": 3.61, "electron_affinity_hse06_eV": 0.07, "tensile_surface_stress_averaged_over_directions_N_per_m": 0.1, "outer_atoms_move_out_from_slab_middle_A": {"Cs": -0.07}}, "ground_state": {"method": "r²SCAN", "program": "dft", "energy_above_hull_meV_per_atom": 0, "magnetic_order": "none"}, "run_times": {"this_property": ["The learned potential PET-OMat, first guess at the structure, which DFT may not use (18 atoms): 10 s on 4 vCPUs (AMD EPYC).", "The learned potential PET-OMat, screening and relaxations of candidate slabs, 3 runs (at most 128 atoms): from 2.2 min (1 face) to 8.6 min (12 faces) on 16 vCPUs (AMD EPYC), summing to 14 min.", "r²SCAN relaxation in a fixed cell, 8 runs (4 k-points, cell with vacuum): from 19 s (54 atoms, 4 steps) to 45 s (108 atoms, 4 steps) on 16 vCPUs (AMD EPYC), summing to 3.5 min.", "r²SCAN single point, 15 runs: from 7 s (36 atoms, 30 k-points) to 5.7 min (108 atoms, 28 k-points, cell with vacuum) on 16 vCPUs (AMD EPYC), summing to 13 min.", "r²SCAN single point, 5 runs: from 9 s (18 atoms, 36 k-points) to 31 s (36 atoms, 4 k-points, cell with vacuum) on 4 vCPUs (AMD EPYC), summing to 91 s.", "r²SCAN single point with band energies, 4 runs (cell with vacuum): from 38 s (54 atoms, 9 k-points, bands at 13 k-points) to 1.9 min (108 atoms, 6 k-points, bands at 17 k-points) on 16 vCPUs (AMD EPYC), summing to 4.5 min.", "r²SCAN single point with band energies, 2 runs (18 atoms, bands at 1 k-point): 8 s (16 k-points) and 9 s (3×3×3 k-mesh) on 4 vCPUs (AMD EPYC).", "HSE06 single point, 5 runs: from 7 s (18 atoms, 3×3×3 k-mesh) to 54 s (72 atoms, 2 k-points, cell with vacuum) on 16 vCPUs (AMD EPYC), summing to 2.8 min.", "Together these used 10 vCPU-hours.", "These runs were for 5 cuts of its faces together."]}}